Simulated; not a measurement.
{"material": "amorphous SiO₂/largely crystalline HfO₂ with an oxide layer of 50% Po and 50% Y, at 3.6×10¹⁴ cations/cm²", "family": "thinner and thicker dipole layers between amorphous silica and largely crystalline hafnia", "design": {"dopant": "Y", "codopant": "Po", "share": 50, "cations": 4}, "added_cations_1e14_per_cm2": {"Po": 1.81, "Y": 1.81}, "method": "Learned potentials made this structure. NEP89 quenched the two films, and PET-MAD relaxed them, and then, with every mass set to 25 u, melted the middle of the stack at 5000 K, held it at 3200 K for 4.5 ps, cooled it to 1400 K in 9 ps and then to 100 K, and relaxed it. r²SCAN at 500 eV (PAW, Γ point, dipole correction) then relaxed it for up to 12 steps, towards 0.12 eV/Å. Atoms tagged 0 stayed where the potentials put them, and those tagged 2 moved as one body. The undoped stacks' and crystalline oxides' values were calculated beforehand in the DFT code, with the same PAW files. A threshold shift is the vacuum step of a blank, which is the same stack with a layer of HfO₂, less this stack's. The blank's layer has as many cations as this one. What HSE06 adds to the blank is taken from a blank with eight. No cell was tested for whether bonds still join the silica to the hafnia.", "check_against_measurements": "At this dose the method failed its check. With La, Al and Y, mean shifts from the blank were 0.165 V off, where predicting no shift gives 0.166, though the three came out in the measured order. From the stack with no layer, which wasn't the check's zero, they were 0.05 V off. The measured values were interpolated or scaled from other doses, and the other elements and quantities are unchecked at this one. No measured shift was compared for Po. Measured with Y alone, in other stacks: −0.14 V for 0.1 nm of its oxide, and −0.22 V for 0.7 nm (Zheng et al., IEEE Transactions on Electron Devices, 2022).", "limits": "There is no silicon channel, gate metal or fixed charge, and the layer was put at the interface by hand. The potentials have no explicit long-range electrostatics. PET-MAD's energies favour large dipoles more than r²SCAN's do, so it probably exaggerates differences between layers. The slab's free faces can set its gap. The melt's height is fixed by an assumed volume for each oxide, which the added thickness mostly repeats.", "note": "This is one small glass. Its step scatters from glass to glass by 0.6 to 1.2 V, depending on the layer, so only the mean of many is a prediction. A state's shares are as the DFT code divides it among the atoms, and another division would give other shares.", "zero_of_the_shifts": "The blank only adds HfO₂ to HfO₂, which should shift nothing, yet its vacuum step lies 0.21 ± 0.05 V from that of the stack with no layer, for an unknown cause. So the zero of these shifts is unsure by about that much, and those from the blank were mostly more negative than the measured ones.", "threshold_shift_of_all_cells_V": {"mean": -0.517, "standard_error": 0.073, "cells": 127, "mean_from_the_stack_with_no_layer": -0.297}, "r2SCAN": {"vacuum_step_hafnia_less_silica_eV": -0.449, "slab_gap_eV": 2.029, "highest_filled_state_shares": {"Si": 0.0, "O": 0.96, "Hf": 0.04, "Y": 0.0, "Po": 0.0}, "lowest_empty_state_shares": {"Si": 0.03, "O": 0.46, "Hf": 0.0, "Y": 0.01, "Po": 0.51}, "threshold_shift_V": -0.153, "largest_force_left_eV_per_angstrom": 0.117, "dopants": {"Po": {"effective_coordination_number": 2.9, "oxygen_bond_angstrom": 2.053, "share_of_its_oxygens_on_Si": 0.57, "share_of_its_oxygens_on_Hf": 0.43}, "Y": {"effective_coordination_number": 5.26, "oxygen_bond_angstrom": 2.29, "share_of_its_oxygens_on_Si": 0.38, "share_of_its_oxygens_on_Hf": 0.69}}, "Si_O_Si_bridges": 42, "oxygens_on_one_Si": 12, "O_O_bonds": 0}, "structure_from_the_learned_potentials": {"cell_angstrom": [10.5, 10.5, 28.0], "elements": "Si Si O O O O O Si O O Si O O O Si O O O Si O O Si Si O O O O Si O O O O Si O Si O Si O Si O O O O O Si O Si Si Si O O Si Si O O O O O O Si O O O O O Si O Si Si O Si O O O O Hf O Hf Hf Hf O O O O O O Hf Hf Hf O O O Hf Hf Hf O O O O O Hf O O O O Hf Hf O O Hf O Hf O O O Hf Hf O O O Hf Hf O O Hf O Hf Hf O Hf O Hf O O O O O O O O O O O O O O O O Y O Po O O Po Y", "tags": "00011101010000001100100100011011000111101101111110000000010110110001011022212212211211211212211211212222111122221212121212111122212211111111222211111111111", "positions_angstrom": [[7.484, 8.54, 6.164], [7.099, 0.85, 6.153], [1.597, 6.34, 5.822], [5.79, 0.472, 12.07], [5.548, 5.121, 12.042], [8.274, 8.812, 11.154], [4.735, 9.194, 8.831], [2.801, 7.466, 14.095], [6.748, 2.186, 5.286], [10.21, 0.522, 11.044], [2.865, 2.581, 6.289], [6.34, 3.605, 7.397], [8.898, 7.745, 6.211], [1.711, 3.65, 5.852], [1.023, 4.974, 6.464], [5.766, 0.5, 7.053], [3.051, 2.077, 15.455], [8.248, 5.102, 11.881], [5.43, 6.338, 5.928], [4.28, 2.982, 5.649], [6.122, 2.721, 10.947], [6.027, 9.98, 8.303], [9.657, 0.68, 7.983], [9.824, 3.003, 11.293], [5.428, 6.012, 7.543], [2.886, 7.628, 7.779], [1.308, 4.886, 8.066], [4.654, 2.307, 15.325], [1.696, 6.45, 10.187], [9.919, 5.189, 6.272], [6.541, 0.379, 9.563], [0.34, 5.178, 12.441], [6.574, 5.019, 8.18], [10.076, 2.051, 8.777], [5.82, 3.424, 5.856], [1.702, 2.294, 10.231], [5.637, 1.194, 10.644], [5.745, 9.355, 16.633], [1.726, 7.814, 11.066], [6.456, 7.503, 5.498], [4.125, 1.29, 10.037], [9.937, 5.162, 9.926], [7.07, 8.876, 7.712], [4.389, 7.543, 14.196], [5.372, 4.156, 10.77], [6.37, 4.969, 9.742], [9.756, 4.61, 11.42], [6.477, 0.648, 13.541], [9.626, 9.545, 10.574], [3.097, 2.569, 7.889], [2.08, 8.963, 5.693], [1.762, 10.338, 6.523], [2.645, 7.499, 6.174], [8.332, 1.097, 7.173], [2.472, 10.2, 7.967], [7.482, 9.965, 5.353], [10.321, 6.966, 8.222], [2.702, 8.799, 10.238], [4.007, 6.961, 5.485], [0.632, 5.89, 9.132], [7.02, 9.695, 13.951], [2.395, 1.121, 5.768], [9.453, 9.891, 8.978], [3.907, 3.866, 10.109], [0.201, 0.15, 6.853], [9.241, 6.435, 7.101], [7.943, 5.784, 7.793], [0.106, 1.948, 10.346], [3.154, 8.936, 8.701], [2.214, 8.761, 14.909], [3.156, 2.508, 9.521], [5.884, 4.93, 5.2], [5.571, 4.172, 20.783], [5.573, 7.672, 20.777], [8.099, 0.678, 20.978], [0.061, 7.882, 18.766], [8.096, 7.676, 20.974], [4.315, 0.672, 22.361], [5.806, 0.671, 18.491], [9.564, 4.174, 22.373], [2.845, 7.669, 20.968], [0.258, 8.466, 11.02], [2.185, 6.094, 14.846], [0.324, 0.685, 20.779], [7.19, 4.273, 16.34], [3.637, 7.18, 17.331], [4.316, 4.17, 22.366], [7.786, 2.86, 17.623], [0.307, 4.937, 14.402], [5.604, 2.424, 22.74], [0.191, 5.061, 16.598], [0.32, 4.172, 20.79], [9.565, 7.675, 22.361], [0.143, 8.695, 15.156], [0.343, 4.055, 18.524], [3.165, 2.418, 22.795], [1.527, 9.39, 19.116], [7.02, 6.878, 13.519], [0.356, 9.427, 22.724], [1.497, 2.338, 19.133], [1.733, 9.423, 21.256], [0.322, 7.671, 20.779], [2.849, 0.675, 20.97], [3.166, 9.42, 22.782], [10.42, 10.354, 13.869], [0.26, 0.617, 18.649], [8.631, 5.736, 16.497], [1.01, 7.869, 16.969], [8.415, 5.93, 22.794], [9.568, 0.676, 22.364], [5.575, 0.682, 20.781], [1.729, 2.422, 21.269], [2.238, 7.533, 12.566], [5.604, 9.423, 22.728], [1.166, 5.994, 18.958], [6.981, 5.924, 21.266], [2.894, 2.069, 17.417], [8.096, 4.175, 20.986], [5.292, 1.008, 14.573], [3.166, 5.925, 22.792], [7.791, 9.054, 17.425], [6.983, 9.427, 21.265], [9.76, 2.267, 17.887], [8.854, 7.263, 17.971], [6.056, 8.292, 14.95], [8.862, 4.579, 18.282], [4.313, 7.669, 22.356], [1.728, 5.919, 21.268], [8.417, 9.426, 22.792], [2.186, 6.015, 16.989], [0.355, 5.927, 22.74], [6.98, 2.426, 21.271], [9.435, 9.621, 18.738], [3.833, 0.444, 18.295], [6.76, 9.518, 19.123], [9.239, 9.631, 16.134], [7.32, 7.318, 16.108], [6.702, 2.412, 19.177], [7.437, 0.866, 17.207], [5.019, 2.269, 16.963], [8.417, 2.425, 22.8], [5.604, 5.924, 22.733], [0.356, 2.422, 22.743], [2.845, 4.171, 20.983], [2.345, 4.062, 17.518], [8.881, 4.686, 14.645], [9.987, 6.92, 14.821], [0.338, 2.869, 14.281], [6.873, 4.381, 13.868], [7.669, 1.814, 13.63], [7.179, 6.905, 11.554], [5.068, 3.62, 14.548], [1.462, 0.583, 17.048], [9.557, 1.39, 14.799], [2.99, 9.213, 17.215]]}, "structure_after_r2SCAN": {"cell_angstrom": [10.5, 10.5, 28.0], "elements": "Si Si O O O O O Si O O Si O O O Si O O O Si O O Si Si O O O O Si O O O O Si O Si O Si O Si O O O O O Si O Si Si Si O O Si Si O O O O O O Si O O O O O Si O Si Si O Si O O O O Hf O Hf Hf Hf O O O O O O Hf Hf Hf O O O Hf Hf Hf O O O O O Hf O O O O Hf Hf O O Hf O Hf O O O Hf Hf O O O Hf Hf O O Hf O Hf Hf O Hf O Hf O O O O O O O O O O O O O O O O Y O Po O O Po Y", "tags": "00011101010000001100100100011011000111101101111110000000010110110001011022212212211211211212211211212222111122221212121212111122212211111111222211111111111", "positions_angstrom": [[7.484, 8.54, 6.164], [7.099, 0.85, 6.153], [1.597, 6.34, 5.822], [5.752, 0.521, 12.081], [5.487, 5.141, 12.016], [8.255, 8.807, 11.161], [4.735, 9.194, 8.831], [2.643, 7.51, 14.136], [6.748, 2.186, 5.286], [10.183, 0.531, 11.035], [2.865, 2.581, 6.289], [6.34, 3.605, 7.397], [8.898, 7.745, 6.211], [1.711, 3.65, 5.852], [1.023, 4.974, 6.464], [5.766, 0.5, 7.053], [2.839, 2.11, 15.428], [8.206, 5.164, 11.862], [5.43, 6.338, 5.928], [4.28, 2.982, 5.649], [6.106, 2.743, 10.914], [6.027, 9.98, 8.303], [9.657, 0.68, 7.983], [9.795, 3.018, 11.297], [5.428, 6.012, 7.543], [2.886, 7.628, 7.779], [1.308, 4.886, 8.066], [4.442, 2.33, 15.302], [1.681, 6.446, 10.199], [9.919, 5.189, 6.272], [6.526, 0.381, 9.571], [0.255, 5.191, 12.494], [6.574, 5.019, 8.18], [10.076, 2.051, 8.777], [5.82, 3.424, 5.856], [1.685, 2.306, 10.23], [5.618, 1.212, 10.642], [5.513, 9.432, 16.614], [1.694, 7.82, 11.063], [6.456, 7.503, 5.498], [4.108, 1.299, 10.031], [9.936, 5.157, 9.932], [7.07, 8.876, 7.712], [4.232, 7.549, 14.245], [5.343, 4.17, 10.75], [6.35, 4.983, 9.734], [9.712, 4.629, 11.431], [6.349, 0.72, 13.588], [9.594, 9.556, 10.57], [3.097, 2.569, 7.889], [2.08, 8.963, 5.693], [1.762, 10.338, 6.523], [2.645, 7.499, 6.174], [8.332, 1.097, 7.173], [2.472, 10.2, 7.967], [7.482, 9.965, 5.353], [10.321, 6.966, 8.222], [2.703, 8.779, 10.237], [4.007, 6.961, 5.485], [0.624, 5.884, 9.137], [6.912, 9.776, 14.005], [2.395, 1.121, 5.768], [9.423, 9.9, 8.971], [3.881, 3.876, 10.09], [0.201, 0.15, 6.853], [9.241, 6.435, 7.101], [7.943, 5.784, 7.793], [0.086, 1.962, 10.354], [3.154, 8.936, 8.701], [2.057, 8.818, 14.926], [3.137, 2.514, 9.521], [5.884, 4.93, 5.2], [5.256, 4.285, 20.807], [5.258, 7.786, 20.8], [7.783, 0.792, 21.001], [-0.185, 7.993, 18.794], [7.78, 7.79, 20.998], [3.999, 0.786, 22.384], [5.54, 0.78, 18.537], [9.249, 4.288, 22.396], [2.529, 7.782, 20.991], [0.236, 8.478, 10.972], [1.992, 6.167, 14.901], [0.008, 0.798, 20.803], [6.966, 4.362, 16.307], [3.409, 7.262, 17.402], [4.0, 4.284, 22.39], [7.508, 2.962, 17.638], [0.12, 5.014, 14.465], [5.289, 2.538, 22.764], [-0.048, 5.188, 16.633], [0.005, 4.286, 20.813], [9.249, 7.789, 22.385], [-0.024, 8.795, 15.201], [0.071, 4.151, 18.549], [2.85, 2.532, 22.819], [1.256, 9.516, 19.131], [6.879, 6.966, 13.497], [0.041, 9.54, 22.747], [1.214, 2.435, 19.136], [1.417, 9.536, 21.28], [0.007, 7.784, 20.803], [2.533, 0.789, 20.994], [2.85, 9.534, 22.805], [10.286, 10.462, 13.916], [-0.005, 0.718, 18.669], [8.396, 5.837, 16.513], [0.807, 7.979, 17.005], [8.099, 6.044, 22.818], [9.252, 0.79, 22.388], [5.26, 0.796, 20.805], [1.413, 2.536, 21.293], [2.156, 7.564, 12.579], [5.289, 9.537, 22.752], [0.901, 6.092, 18.984], [6.665, 6.038, 21.29], [2.627, 2.154, 17.385], [7.781, 4.289, 21.01], [5.097, 1.026, 14.564], [2.851, 6.039, 22.816], [7.551, 9.162, 17.464], [6.668, 9.54, 21.288], [9.493, 2.359, 17.862], [8.626, 7.368, 17.992], [5.877, 8.382, 14.959], [8.599, 4.661, 18.291], [3.998, 7.783, 22.38], [1.413, 6.033, 21.292], [8.102, 9.539, 22.816], [1.958, 6.109, 17.054], [0.04, 6.04, 22.764], [6.665, 2.54, 21.295], [9.169, 9.725, 18.782], [3.569, 0.558, 18.301], [6.477, 9.616, 19.133], [9.049, 9.73, 16.177], [7.112, 7.416, 16.122], [6.418, 2.53, 19.191], [7.2, 0.957, 17.264], [4.791, 2.345, 16.941], [8.101, 2.538, 22.824], [5.289, 6.037, 22.756], [0.041, 2.536, 22.767], [2.53, 4.285, 21.007], [2.085, 4.136, 17.51], [8.685, 4.85, 14.65], [9.81, 7.052, 14.817], [0.101, 2.957, 14.443], [6.698, 4.414, 13.891], [7.502, 1.914, 13.739], [7.138, 6.935, 11.571], [4.878, 3.613, 14.483], [1.185, 0.678, 17.03], [9.398, 1.42, 14.899], [2.776, 9.292, 17.25]]}, "run_times": ["melt and quench of 2 cells with the learned potential PET-MAD, 64 runs (155 atoms): 2,011 to 4,575 s each on 4 vCPUs (AMD EPYC, Intel Xeon).", "r²SCAN relaxation, 128 runs (155 atoms): 317 to 1,698 s each on 16 vCPUs (AMD EPYC, Intel Xeon).", "HSE06 single point, 4 runs (155 atoms): 602 to 861 s each on 16 vCPUs (AMD EPYC)."]}